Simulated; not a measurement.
{"formula": "FeS2", "space_group": "Pnnm", "property": "point defect", "of": {"defect": "Br on S's site"}, "method": {"name": "r²SCAN supercell at one k-point, searched from several starting structures in PBEsol, corrected for its size, and set against HSE06's band edges", "program": "VASP 6.6.1, with our DFT code for the band edges and the permittivity, and pydefect 0.10.1 for the correction"}, "notes": ["Charges from +1 to −3 were calculated, in a supercell of 60 atoms whose images lie 9.7 Å apart. There, at one mean-value k-point, away from Γ, VASP relaxed 18 defect structures with PBEsol, and then, with r²SCAN, the best at each charge that the defect held. A relaxation stops, often at its first step in the second functional, once it is predicted to gain under 4 meV more in the first or 8 meV in the second, and that gain is counted. One that runs out of steps may have up to 50 meV left. The size correction (after Kumagai and Oba) uses a static permittivity of 16 to 20 by axis.", "Br₂ is taken as no richer than at 1000 K and 1 bar, and all else is at 0 K.", "The remaining notes are on the crystal's structure and ground state.", "The gap in r²SCAN is typically 20 to 30% too narrow, by our tests."], "caution": "Some of these results are doubtful; see the notes after them.", "structure": {"cell": {"a": 4.431, "b": 5.401, "c": 3.379}, "sites": [["Fe", "2a", 0, 0, 0], ["S", "4g", 0.201, 0.3778, 0]], "relaxed_in": "r²SCAN", "starting_structure": "a measured one from the Crystallography Open Database"}, "values": {"host_band_gap_eV": 2.24, "stable_charges": [1, 0, -1], "transition_levels": [{"charges": "+1/0", "above_valence_band_eV": 1.32, "below_conduction_band_eV": 0.92}, {"charges": "0/-1", "above_valence_band_eV": 1.82, "below_conduction_band_eV": 0.42}], "formation_energy_with_fermi_level_at_valence_band_top_eV": {"+1": 1.62, "0": 2.94, "-1": 4.76, "-2": 7.2}, "formation_energy_with_fermi_level_in_mid_gap_eV": 2.74, "growth_for_these_energies": {"favours_the_defect": "most", "chemical_potentials_from_elements_at_0_K_eV": {"Br": -1.08, "S": -0.38}, "in_equilibrium_with": ["Br₂ gas at 1000 K and 1 bar", "solid Fe₄S₅ from Alexandria"]}, "unpaired_electrons": {"+1": 0, "0": 1, "-1": 0}, "capture_of_a_carrier": {"charge_before": 0, "captures": "hole", "zero_phonon_line_eV": 1.32, "relaxation_energy_eV": 0.19, "mean_phonon_energy_meV": 38, "huang_rhys_factor": 5.1, "classical_barrier_to_nonradiative_capture_eV": 1.64, "emission_peak_if_radiative_eV": 1.13, "emission_width_at_300_K_eV": 0.25}}, "ground_state": {"method": "r²SCAN", "program": "our DFT code", "energy_above_hull_meV_per_atom": 0, "magnetic_order": "none"}, "notes_on_the_results": {"notes": ["Aligned by the mean electrostatic potential, HSE06's valence-band top lies 0.66 eV below r²SCAN's, and its conduction-band bottom 0.28 eV above r²SCAN's, whose gap is 1.30 eV with the supercell's settings. Unless it is said below, a deep level stays put while those edges move, so its depth changes by that edge's shift.", "At a charge of +1, it has 3 Fe at 2.28 to 2.33 Å and 1 S at 2.45 Å, where S had 1 S at 2.22 Å and 3 Fe at 2.24 Å. At a charge of 0, with one unpaired electron and 54% of the atoms' spin on one S and two Fe, it has 3 Fe at 2.29 to 2.32 Å and 1 S at 2.65 Å, where S had 1 S at 2.22 Å and 3 Fe at 2.24 Å. At a charge of −1, it has 3 Fe at 2.29 to 2.32 Å and 1 S at 2.73 Å, where S had 1 S at 2.22 Å and 3 Fe at 2.24 Å.", "At a charge of 0 the defect can capture a hole from the valence-band top, which frees 1.32 eV. The atoms then move, by 1.3 amu^½ Å in mass-weighted distance, and give 0.19 eV to phonons, so the emission peaks at 1.13 eV. By the forces that set off that motion, the phonons' mean energy is 38 meV, and so the Huang–Rhys factor is 5.1. That makes the band 0.20 eV wide at half its height in the cold, and 0.25 eV at 300 K. The two states' parabolas cross 1.6 eV up, which is the classical barrier to capture without light. Any error in HSE06's gap passes into these energies. Stiff modes rule the phonons' mean energy, so the Huang–Rhys factor is a lower bound. In our tests in GaN, this method's emission peaks were 0.15 to 0.9 eV too low.", "At a charge of −1 the extra electrons spread widely from each of the search's usual starting structures that settled in PBEsol, whose conduction band lies too low. So four distorted starting structures were relaxed again at a k-point where that band lies 0.14 eV higher. The lowest structure that kept those electrons localised was relaxed in r²SCAN at the usual k-point, and kept them there too.", "These numbers aren't settled, and are only for information. With the Fermi level at the valence-band top, the formation energy came out at 9.80 eV at a charge of −3.", "At a charge of −2, where it isn't stable, the last carriers may be the band's own, which only so small a cell holds near the defect. Only the nearest neighbours are listed, so longer bonds may be left out. HSE06 may make the gap of a non-magnetic compound of Fe far too wide, as it does pyrite's by over 1 eV, so levels may lie nearer one edge or both than is given. The edges' error also passes into the formation energies of charged states, and of those with a shallow or localised carrier."], "on_the_method": {"known_error": "Twenty donors' levels were 0.15 eV from measured ones on average, but the seven deeper than 0.1 eV were 0.4 off and the worst 1.4; formation energies were 0.5 eV off for Schottky and Frenkel pairs, nearly all in halides, and a like calculation of neutral oxygen vacancies was 0.8 eV off."}}, "run_times": {"this_property": ["Our DFT code, r²SCAN single point (6 atoms, 120 k-points): 3 s on 4 vCPUs (Intel Xeon 6975P-C).", "Our DFT code, HSE06 single point with band energies (6 atoms, 250 k-points, bands at 10 k-points): 1.9 min on 16 vCPUs (Intel Xeon).", "Our DFT code, r²SCAN single point with band energies (6 atoms, 324 k-points, bands at 4 k-points): 12 s on 4 vCPUs (AMD EPYC 7R43).", "Our DFT code, r²SCAN DFPT Γ-point phonons, permittivity and Born charges with their ground state (6 atoms, 200 k-points, further k-points of its own for the field's response): 47 s on 4 vCPUs (Intel Xeon Platinum 8275CL).", "pydefect, finite-size charge corrections, 24 runs: 2 to 4 s each on 4 vCPUs, summing to 60 s.", "Its runs, timed or not, include those on the perfect crystal, and any on an element, but not those behind its hull of competing phases."]}}